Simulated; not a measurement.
{"formula": "K2TeBr4", "space_group": "I4/mmm", "property": "Bader charges", "method": {"name": "r²SCAN+rVV10, with Bader's analysis of the density", "program": "our DFT code", "known_error": "In our tests on over 100 crystals, our DFT code's and VASP's mean charges of an element differed by 0.01 e in the median, and by about 0.3 e at most, in perchlorates, where our DFT code's match a calculation with all the electrons."}, "notes": ["A Bader charge is not an oxidation state: in a salt it's usually smaller, and in an alloy it also counts how the atoms share the space.", "Our own script averages the atoms' charges, and gives any maximum of the density on a bond between two like atoms of a non-metal or metalloid to those atoms.", "The values leave out spin–orbit coupling.", "The remaining notes are on the crystal's structure and ground state.", "The gap of a halide in r²SCAN+rVV10 is typically 25 to 35% too narrow, by our tests."], "structure": {"cell": {"a": 7.632, "c": 8.272}, "sites": [["K", "4d", 0, 0.5, 0.25], ["Te", "2a", 0, 0, 0], ["Br", "8h", 0.2559, 0.2559, 0]], "relaxed_in": "r²SCAN+rVV10", "starting_structure": "a calculated one from the Alexandria database"}, "values": {"mean_charges_e": {"K": 0.86, "Te": 0.67, "Br": -0.59}, "mean_basin_volumes_Å3": {"K": 21.7, "Te": 37.7, "Br": 39.5}}, "ground_state": {"method": "r²SCAN+rVV10", "program": "our DFT code", "energy_above_hull_meV_per_atom": 45, "magnetic_order": "none"}, "run_times": {"this_property": ["Our DFT code, r²SCAN+rVV10 single point with Bader charges (7 atoms, 192 k-points): 20 s on 4 vCPUs (Intel Xeon)."]}}